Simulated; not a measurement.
{"formula": "Sr(VO)2(PO4)2·4H2O", "space_group": "Cc", "property": "orbital make-up of the electronic states", "method": {"name": "r²SCAN+U (U = 1 eV on V), with Löwdin's projections of the states", "program": "our DFT code", "known_error": "In our tests on eleven compounds of Cr to Ni, VASP's U, which acts on other orbitals than our DFT code's, gave the d states 1 to 9 points more of the valence edge, in one made the lowest empty state another band's, and moved the d states' centre up by up to 0.4 eV and the anion's p down by up to 0.6 in the five where those were compared, while another choice of orbitals often changes a share by 10 to 60% of itself."}, "notes": ["Our DFT code projects the states on free atoms' orbitals, made orthogonal by Löwdin's method, and our own script averages over energy, so counts and shares are approximate.", "A shell's centre is the mean energy of the middle 80% of its filled states, over all its element's atoms, and its marks are the means around their 10% and 90% points. Its count includes its share of the bonds, so a formally empty shell has one too.", "What a shell has below the lowest energy that is counted, as in the 2s bands of N, O and F, is left out, so its count can be short.", "Energies are from the valence-band top, and states are counted down to −12 eV. A shell may have gaps between its marks, so its centre is a mean and needn't be a level. Weight in a distant band can pull a mark far out, and the centre too.", "The U lowers the filled states of the shell that it acts on and raises the empty ones, so these figures depend on its size.", "The shares of the highest filled and the lowest empty state are means over any states that are degenerate with them. Those within 0.3 eV can differ, since a flatter band nearby can outweigh that state.", "The rest of the states lies in shells that aren't named, such as most elements' outer s, or in no orbital, as between the atoms. Most metals' empty p shells aren't projected on, so their neighbours' counts and shares take in part of that weight.", "The empty d shell of Sr is projected on for the shares, and not for the counts.", "The d shell of Sr is wide enough to take in part of the neighbours' states, so its weight in the filled states can be too high.", "The remaining notes are on the crystal's structure and ground state.", "r²SCAN+U can choose the wrong magnetic order, or give one to a crystal that really has none.", "A U can give moments to a compound with one d electron that really has none, as it does the metal SrVO₃, and VO₂, whose ions really pair."], "caution": "The crystal's structure or ground state is in some doubt; see the notes after the results.", "structure": {"cell": {"a": 9.015, "b": 8.996, "c": 12.818, "beta": 100.49}, "sites": [["Sr", "4a", 0.0035, 0.1902, -0.0018], ["V", "4a", 0.1194, 0.1098, 0.7017], ["V", "4a", 0.1452, 0.3853, 0.2898], ["H", "4a", 0.0543, 0.144, 0.4461], ["H", "4a", 0.2222, 0.5014, 0.4977], ["H", "4a", 0.2018, 0.0682, 0.5032], ["H", "4a", 0.1935, 0.3404, 0.5382], ["H", "4a", 0.2934, 0.3166, 0.9318], ["H", "4a", 0.3383, 0.288, 0.0568], ["H", "4a", 0.4144, -0.004, 0.9296], ["H", "4a", 0.4296, 0.0248, 0.0522], ["P", "4a", 0.3832, 0.3598, 0.7451], ["P", "4a", 0.3828, 0.1403, 0.2428], ["O", "4a", 0.0012, 0.2287, 0.3237], ["O", "4a", 0.096, 0.0874, 0.5108], ["O", "4a", 0.1078, 0.3689, 0.1636], ["O", "4a", 0.1349, 0.1164, 0.8279], ["O", "4a", 0.2104, 0.3957, 0.476], ["O", "4a", 0.2559, 0.315, 0.9981], ["O", "4a", 0.2556, 0.0533, 0.1738], ["O", "4a", 0.2738, 0.2558, 0.673], ["O", "4a", 0.3021, 0.4561, 0.8159], ["O", "4a", 0.3212, 0.2442, 0.3203], ["O", "4a", 0.3854, 0.0405, 0.495], ["O", "4a", 0.4567, 0.4544, 0.6678], ["O", "4a", 0.4623, 0.2278, 0.1643], ["O", "4a", 0.4948, 0.038, 0.3142]], "relaxed_in": "r²SCAN+U (U = 1 eV on V)", "starting_structure": "a calculated one from the Materials Project"}, "values": {"filled_shells": {"V 3d": {"electrons_per_atom": 3.0, "centre_eV": -3.45, "lower_mark_eV": -6.6, "upper_mark_eV": -0.2}, "H 1s": {"electrons_per_atom": 0.4, "centre_eV": -8.56, "lower_mark_eV": -9.6, "upper_mark_eV": -5.7}, "P 3p": {"electrons_per_atom": 1.0, "centre_eV": -6.56, "lower_mark_eV": -7.5, "upper_mark_eV": -4.1}, "O 2p": {"electrons_per_atom": 5.0, "centre_eV": -4.51, "lower_mark_eV": -8.3, "upper_mark_eV": -2.4}}, "shares_within_0.3_eV_of_the_valence_band_top_percent": {"V 3d": 73, "O 2p": 25, "P 3p": 1, "the rest": 2}, "shares_within_0.3_eV_of_the_conduction_band_bottom_percent": {"V 3d": 71, "O 2p": 24, "Sr 4d": 1, "the rest": 4}, "shares_of_the_highest_filled_state_percent": {"V 3d": 68, "O 2p": 31, "the rest": 1}, "shares_of_the_lowest_empty_state_percent": {"V 3d": 71, "O 2p": 22, "Sr 4d": 1, "the rest": 5}, "other_spins_edge_below_the_valence_band_top_eV": 1.43, "other_spins_edge_above_the_conduction_band_bottom_eV": 0.74, "top_and_bottom_have_opposite_spins": false}, "ground_state": {"method": "r²SCAN+U", "program": "our DFT code", "energy_above_hull_meV_per_atom": 0, "magnetic_order": "ferromagnetic", "kind_of_order_is_decided_in_this_method": false}, "notes_on_the_results": {"notes": ["The remaining notes are on the crystal's structure and ground state.", "The magnetic order is undecided, since the lowest states are too close to rank with confidence.", "The gap depends on the order: in r²SCAN+U and on the same k-points, another state, with opposed spins and no net moment, has a gap that is 0.23 eV wider.", "The electrons with a U may settle in several states, and this is the lowest that a search found in this cell."]}, "run_times": {"this_property": ["Our DFT code, r²SCAN+U single point with density of states, 2 runs (54 atoms, 48 k-points, 405-point k-mesh for the density of states, spin-polarised): 12 to 13 min each on 16 vCPUs (AMD EPYC).", "Of these, the runs added for the analysis of the shells (methods run: r²SCAN+U) used 3.2 vCPU-hours.", "Of these, the runs added for the analysis of the band edges (methods run: r²SCAN+U) used 3.5 vCPU-hours.", "A calculation may also rest on runs that weren't added for it."]}}